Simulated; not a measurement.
{"formula": "YN", "space_group": "Fm-3m", "property": "the gap, split-off energies, and Rashba and valley splittings of an insulator", "method": {"name": "a study of the band edges with spin–orbit coupling, starting from the crystal as relaxed in r²SCAN", "program": "dft", "settings": {"functional": "r2SCAN"}, "run_in": "r²SCAN with spin–orbit coupling", "as_run": ["The DFT code calculated the crystal again in r²SCAN with spin–orbit coupling, self-consistently and with no atom moved."], "in_general": "The DFT code finds the band edges self-consistently with spin–orbit coupling, on the ground state's structure. A Rashba or other linear coefficient is half the slope at which the spins' branches part, from where time reversal joins them. In r²SCAN, split-off energies lie typically 5% under the measurements in Carrier and Wei (arXiv:cond-mat/0403409). One giant Rashba splitting matches Sakano's photoemission (arXiv:1205.3005). The gaps are too narrow. The DFT code gives the levels and spins. Our own scripts take their differences and slopes, and take the crystal field out of a split-off energy by Hopfield's model."}, "notes": ["The DFT code calculated the crystal again in r²SCAN with spin–orbit coupling, self-consistently and with no atom moved.", "The crystal has an inversion, which with time reversal keeps every level twofold, so no band's spins are split."], "values": {"band_gap_with_spin–orbit_coupling_in_r²SCAN_in_eV": 0.56, "split-off_energy_of_the_valence_edge_in_r²SCAN_in_eV": 0.055, "spin_splitting_at_the_valence_edge_in_r²SCAN_in_meV": 0, "linear_coefficient_of_the_valence_edge's_spin_splitting_in_r²SCAN_in_eV_Å": 0, "share_of_Rashba's_pattern_in_the_valence_edge's_spins_in_r²SCAN_in_%": 0, "share_of_the_valence_edge's_spins_on_one_axis_in_r²SCAN_in_%": null, "overall_share_of_the_valence_edge's_spins_on_one_axis_in_r²SCAN_in_%": null, "split-off_energy_of_the_conduction_edge_in_r²SCAN_in_eV": null, "spin_splitting_at_the_conduction_edge_in_r²SCAN_in_meV": 0, "linear_coefficient_of_the_conduction_edge's_spin_splitting_in_r²SCAN_in_eV_Å": 0, "share_of_Rashba's_pattern_in_the_conduction_edge's_spins_in_r²SCAN_in_%": 0, "share_of_the_conduction_edge's_spins_on_one_axis_in_r²SCAN_in_%": null, "overall_share_of_the_conduction_edge's_spins_on_one_axis_in_r²SCAN_in_%": null, "valley_splitting_of_the_valence_edge_in_r²SCAN_in_meV": 0}, "structure": {"cell": {"a": 4.896}, "sites": [["Y", "4a", 0, 0, 0], ["N", "4b", 0.5, 0.5, 0.5]], "relaxed_in": "r²SCAN", "starting_structure": "a measured one from the Crystallography Open Database"}, "notes_on_the_results": {"notes": ["Band gap with the coupling: 0.56 eV, indirect, from Γ to X, against 0.58 eV without it.", "Without the coupling, the valence edge at Γ is a threefold level. With it, the edge there is fourfold, counting spins, and a twofold level lies 55 meV lower, which is the split-off energy.", "Without the coupling, the conduction edge isn't a threefold level that lies clear of the other bands, so it gets no split-off energy."]}, "run_times": {"this_calculation": ["r²SCAN+SOC single point with band energies (2 atoms, 8×8×8 k-mesh, with a search for the band edges over many further k-points): 5 s on 4 vCPUs (Intel Xeon)."]}}